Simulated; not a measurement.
{"formula": "K2NaCuCl5", "space_group": "Cmc2_1", "property": "magnetic ground state among collinear orders", "method": {"name": "r²SCAN+U+rVV10 (U = 3 eV on Cu)", "program": "dft", "known_error": "It can choose the wrong order, or give one to a crystal that really has none, and on three antiferromagnets of divalent Cu in our tests, r²SCAN with a U made the strongest coupling 1.3 to 1.9 times the measured one. Its competing phases and elements may have used any of our builds. Put on one zero, their energies agreed within 0.13 meV per atom in nine of ten, but about one magnetic run in fifty ended in another state."}, "notes": ["The moments are spins alone, and a site's is that within a sphere whose radius is about 0.4 of its atom's shortest bond.", "A label such as Cl3 counts that element's sites, in the structure's order.", "In our tests on five chlorides and bromides, the gap in r²SCAN with a U was up to 1.5 eV too narrow."], "caution": "Some of these results are doubtful; see the notes after them.", "values": {"magnetic_order": "antiferromagnetic", "kind_of_order_is_decided_in_this_method": true, "net_moment_μB_per_formula_unit": 0.0, "site_moments_μB": {"Cu": [0.61, -0.61], "Cl3": [0.09, -0.09], "Cl4": [0.09, -0.09], "Cl5": [0.06, -0.06]}, "list_of_orders": [{"order": "the ground state's order (spins opposed in all of the Cu–Cu pairs at 4.08 Å, none at 6.54 Å and half at 8.57 Å)", "energy_meV_per_magnetic_atom": -2.1}, {"order": "spins opposed in all of the Cu–Cu pairs at 4.08 Å, half at 6.54 Å and half at 8.57 Å", "energy_meV_per_magnetic_atom": -1.8}, {"order": "spins opposed in all of the Cu–Cu pairs at 4.08 Å, all at 6.54 Å and half at 8.57 Å", "energy_meV_per_magnetic_atom": -1.5}, {"order": "spins opposed in none of the Cu–Cu pairs at 4.08 Å, all at 6.54 Å and all at 8.57 Å", "energy_meV_per_magnetic_atom": -0.6}, {"order": "parallel spins", "energy_meV_per_magnetic_atom": 0}]}, "structure": {"cell": {"a": 4.079, "b": 16.657, "c": 12.996}, "sites": [["K", "4a", 0, 0.1005, 0], ["K", "4a", 0, 0.1549, 0.3802], ["Na", "4a", 0, 0.2067, 0.6667], ["Cu", "4a", 0, 0.4791, 0.2486], ["Cl", "4a", 0, 0.0437, 0.655], ["Cl", "4a", 0, 0.2764, 0.0321], ["Cl", "4a", 0, 0.344, 0.3061], ["Cl", "4a", 0, 0.3849, 0.6945], ["Cl", "4a", 0, 0.5202, 0.4172]], "relaxed_in": "r²SCAN+U+rVV10 (U = 3 eV on Cu)", "starting_structure": "a calculated one from the Alexandria database"}, "ground_state": {"method": "r²SCAN+U+rVV10", "program": "dft", "energy_above_hull_meV_per_atom": 34}, "notes_on_the_results": {"notes": ["By their coarse meshes of k-points, the list's energies can be several meV off.", "The crystal's relaxation moved far from the starting structure.", "Spins are opposed in all of the Cu–Cu pairs at 4.08 Å. The spins form alternating (110) layers, 4.0 Å apart.", "This is the lowest state found from 15 collinear starts. The list's distances and energies, per Cu, are from rougher runs with fewer k-points, on the structure relaxed from parallel spins. With the full k-points, and relaxed only where that promised a gain, this state lies 2.0 meV per Cu below parallel spins. Relaxing this order promised next to no gain, so its structure is the one to which the parallel start relaxed. The list leaves out further states, from −0.6 up.", "The electrons with a U may settle in several states, and this is the lowest that a search found in this cell."]}}